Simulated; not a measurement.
{"fragment": "Rh(acac)(CO)2", "formula": "RhC7H7O4", "covered_by": "Si*, 8 in the cell, or 4.5 a nm²", "abbreviations": {"acac": "acetylacetonate, C5H7O2"}, "face": "Rh(211)", "about": "Part of a network of reactions for the thermal atomic layer deposition of Rh on itself. The slab was cut from the crystal at rev-vdW-DF2's lattice (a = 3.811 Å), and is 8.4 Å thick, with its lowest 50% of atoms held. It has (111) terraces three atoms wide, between (100) steps. In rev-vdW-DF2's tests of this slab with Cl, CO and an adatom, a finer k-mesh than the energies' moved an energy of adsorption by up to 0.02 eV (1.3%), a wider cell (where the site was the same) by 0.006 eV (0.4%), and more held layers by 0.03 eV (1.7%), where the percentages are of those energies' mean size. The clean slab has no moment in rev-vdW-DF2, but r²SCAN+rVV10 has a magnetic state that is 2 meV an atom lower, which isn't used.", "method": "Plane-wave PAW DFT in our DFT code. rev-vdW-DF2 made the structures and vibrations, from starts that learned potentials proposed, and r²SCAN+rVV10, optB88-vdW and RPBE are single points on those structures. optB88-vdW is close kin to rev-vdW-DF2, so their agreement shows little. RPBE has no dispersion, so it binds large fragments too weakly, to the slab and to each other. A star marks what is adsorbed. Energies are electronic, with no zero-point energy unless they say so. PET-MAD ran with D3 dispersion. The slab is Rh120, with its lowest 60 atoms held, in a cell of 1.78 nm² by 27.5 Å, with a dipole correction. Its k-mesh is 2×2 shifted for structures and 2×2 shifted for energies, which are extrapolated from a Gaussian smearing of 0.2 eV. Each energy had a search for lower electronic states. rev-vdW-DF2's also tested for a magnet, and the other methods have spin only where it found one. In a bond or a structure the slab's atoms are marked (s) and the layer's (l), and z is from the slab's highest atom under the layer alone. Atoms count as bonded within 1.22 times the sum of their covalent radii plus 0.1 Å, and hollows of different stacking aren't told apart. Wavenumbers are with the slab held still, so by the reduced mass the stretch of a bond to one of its atoms is too low, by up to about half where that atom is much the lighter. The layer is held still too, so the stretch of a heavy atom's bond to one of its light atoms can be several times too low. The layer serves as the surface. Its atoms stay near their places in the lowest arrangement found in which all touch the slab, and none of the slab's moves by over about 1.8 Å. Each energy is taken against that layer alone. Whatever the equation names is added to the whole layer. Whether such a layer would form, or last at a process's temperature, isn't tested here.", "the_layer_alone_in_rev-vdW-DF2": {"copies_by_their_bonds": {"Si to 5 Rh": 8}, "contacts_of_bonding_length_between_copies": {"Si–Si": 6}}, "known_errors": ["Against 9 binding energies of H, O and small molecules on Ru, Rh and Ir, derived from measurements, the mean absolute error was 0.33 eV (29% of the mean size) in rev-vdW-DF2, 0.49 (43%) in r²SCAN+rVV10, 0.33 (29%) in optB88-vdW and 0.29 (25%) in RPBE. In rev-vdW-DF2, all of them were too strong. RPBE's error is mostly that of NH₃ and two alkanes, which it binds too weakly or not at all. In rev-vdW-DF2, 7 differences between them of over 0.2 eV (0.61 on average) were 25% off, and 100% had the right sign. So rev-vdW-DF2 missed our pass mark (0.2 eV and 25%, with differences under 50% off and 85% right in sign). Trends between faces are barely tested. No measured case had a halogen, a precursor or a large ligand, or was on Mo or a compound.", "In all 26 whole reactions that were checked against tabulated enthalpies (of metal halides, carbonyls and RuO₄), all four methods put the way from the gaseous precursor to the film too far uphill, by a mean 1.6 to 1.9 eV a molecule (47% to 57% of the mean size). Their spread doesn't show this error, and how it's shared among the steps is unknown.", "That check is of clean faces. Among spectators only two values were checked, water's binding among O on Ru and CO's barrier to burning among O on Rh (with 0.44 of a layer, against the measured 0.5), and the mean absolute error was 0.18 eV (20% of the mean size) in rev-vdW-DF2, 0.33 (37%) in r²SCAN+rVV10, 0.18 (21%) in optB88-vdW and 0.27 (30%) in RPBE. These are too few for a pass.", "A lower arrangement may exist. A fragment that is no step's reactant has seldom had such a start.", "Of 161 random states and tops on covered faces, a search twice as long from another seed found one lower by over 0.1 eV for 29 (18%), by 1.12 eV at most, and only a higher one for 25. It found one for 1 of the 2 that had none.", "In 14 random cases with no spin in the narrower cells, VASP's r²SCAN+rVV10 gave the saddles' heights over their two ends within 0.008 eV of this program's on average (1.0% of their mean size), and 0.04 eV at worst."], "search": "The learned potential PET-MAD relaxed 112 starts, and then 96 changes to the lowest. The starts brought the free molecule down onto the layer, and as that could bond its centre to the surface, 72 more were docked. Another learned potential relaxed the lowest again, with more starts. DFT relaxed 6 of the proposed structures. The given state is from one that was taken from the path of a step.", "reaction": "Rh(acac)(CO)2(g) → Rh(acac)(CO)2*", "its_energy_eV": {"covered": {"rev-vdW-DF2": -3.58, "r²SCAN+rVV10": -4.33, "optB88-vdW": -3.44, "RPBE": -0.73, "range": "3.60 eV, 119% of their mean size (0.89 eV without RPBE)", "signs": "agree"}, "clean": {"rev-vdW-DF2": -4.12, "r²SCAN+rVV10": -4.77, "optB88-vdW": -4.07, "RPBE": -1.68}}, "rise_from_the_clean_face_eV": {"rev-vdW-DF2": 0.54, "r²SCAN+rVV10": 0.44, "optB88-vdW": 0.63, "RPBE": 0.96, "range": "0.52 eV, 81% of their mean size (0.19 eV without RPBE)", "signs": "agree"}, "in_rev-vdW-DF2": {"bonded": "Rh to 3 Rh and 1 Si; C to 1 Rh (×3); O to 1 Si; O to 1 Rh; C to 2 Rh", "bonded_on_the_clean_face": "Rh to 5 Rh; C to 1 Rh (×4); O to 1 Rh", "bonds_to_the_slab_Å": {"Rh1–Si(l)": [2.37], "Rh1–Rh(s)": [2.67, 2.96, 2.98], "C6–Rh(s)": [2.13], "O7–Si(l)": [1.69], "C8–Rh(s)": [2.21], "C10–Rh(s)": [2.4], "O15–Rh(s)": [2.05], "C16–Rh(s)": [2.02, 2.08]}, "own_bonds_Å": {"C2–C6": 1.52, "C6–O7": 1.45, "C6–C8": 1.49, "C8–C10": 1.41, "C10–C11": 1.5, "Rh1–O15": 2.18, "C10–O15": 1.34, "Rh1–C16": 2.16, "C16–O17": 1.19, "Rh1–C18": 1.85, "C18–O19": 1.15}, "bader_charge_e": -1.47, "bader_charges_e": {"Rh1": 0.27, "C2": 0.01, "C6": 0.36, "O7": -1.29, "C8": -0.08, "C10": 0.58, "C11": 0.02, "O15": -1.07, "C16": 0.72, "O17": -1.07, "C18": 1.01, "O19": -1.09}, "work_function_eV": {"the_layer_alone": 5.2, "with_it": 5.0}, "structure_Å": "Rh1 0.00 0.00 1.29; C2 3.50 -3.97 2.28; H3 4.59 -4.07 2.12; H4 3.33 -3.83 3.36; H5 3.03 -4.92 1.98; C6 2.93 -2.77 1.54; O7 1.51 -2.69 1.83; C8 3.73 -1.57 1.95; H9 4.50 -1.77 2.69; C10 3.28 -0.23 1.90; C11 3.73 0.80 2.90; H12 2.98 0.84 3.71; H13 3.77 1.81 2.44; H14 4.71 0.56 3.32; O15 2.18 0.11 1.21; C16 -1.97 -0.84 1.55; O17 -2.57 -0.99 2.57; C18 -0.08 0.48 3.08; O19 -0.13 0.82 4.18; Rh(s) 0.01 0.91 -1.56; Rh(s) -2.28 0.50 -0.01; Rh(s) -1.64 -2.12 0.03; Si(l) -0.39 2.15 0.38; Rh(s) 3.02 -2.63 -0.58; Si(l) 0.56 -2.93 0.46; Rh(s) 4.90 -0.81 0.23; Rh(s) 2.51 0.09 -0.81"}, "doubts": ["Some of these results are doubtful; see the notes after them."], "notes_on_the_results": {"doubts": ["In rev-vdW-DF2 1 of 4 starts of Rh(acac)(CO)2* on the clean face didn't stay as they were. The lowest of those became Rh(CO)2* + acac*, 0.12 eV above the given state, which may be short-lived."]}, "run_times": ["a search for a fragment's layers with the learned potential PET-MAD (162 atoms): 6,352 s on 16 vCPUs (Intel Xeon).", "anneals by molecular dynamics, and relaxations with a learned potential, and not DFT (128 atoms): 90 s on one shared H100.", "relaxations with a learned potential, and not DFT, 2 runs (128 to 147 atoms): 1 to 47 s each on one shared H100.", "rev-vdW-DF2 relaxation of a slab in our DFT code, 10 runs (128 to 147 atoms): 144 to 2,748 s each on 16 vCPUs (AMD EPYC, Intel Xeon).", "rev-vdW-DF2 single point on a slab in our DFT code, with a search for lower electronic states, 4 runs (128 to 147 atoms): 108 to 1,076 s each on 16 vCPUs (AMD EPYC, Intel Xeon).", "a search for a fragment's poses with the learned potential PET-MAD (147 atoms): 4,737 s on 16 vCPUs (Intel Xeon).", "r²SCAN+rVV10 single point on a slab in our DFT code, with a search for lower electronic states, 2 runs (128 to 147 atoms): 305 to 598 s each on 16 vCPUs (AMD EPYC, Intel Xeon).", "optB88-vdW single point on a slab in our DFT code, with a search for lower electronic states, 2 runs (128 to 147 atoms): 135 to 251 s each on 16 vCPUs (AMD EPYC, Intel Xeon).", "RPBE single point on a slab in our DFT code, with a search for lower electronic states, 2 runs (128 to 147 atoms): 199 to 248 s each on 16 vCPUs (Intel Xeon).", "rev-vdW-DF2 force constants of an adsorbate by finite differences in our DFT code, 4 runs (147 atoms): 2,220 to 5,557 s each on 16 vCPUs (Intel Xeon)."]}